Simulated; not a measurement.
{"formula": "AgAuGa2S4", "space_group": "I-4", "property": "refractive index and optical absorption", "method": {"name": "r²SCAN by independent particles, moved to HSE06's gap, without excitons, local fields, phonons or spin–orbit coupling", "program": "dft", "known_error": "In our tests on 54 crystals with direct gaps over 1.2 eV, it missed the refractive index measured below the gap by 3% on average, while Abbe numbers were about a quarter too high, and absorption near the edge was often only half the measured."}, "notes": ["If p, d or f levels of Au form a band edge, spin–orbit coupling mixes them, which can shrink the spread between polarisations.", "The onsets share the error of HSE06's gap. In our tests on 80 compounds of Cu or Ag, HSE06 missed the measured gap by 0.35 eV on average, and was usually too narrow.", "The remaining notes are on the crystal's structure and ground state.", "r²SCAN puts Cu's and Ag's filled d levels too high, so such a compound's gap is typically 0.6 to 1.1 eV too narrow, and can close."], "caution": "Some of these results are doubtful; see the notes after them.", "values": {"refractive_index_at_long_wavelengths": 2.6, "electronic_permittivity": 6.75, "refractive_index_at_589_nm": 2.86, "refractive_index_at_589_nm_by_polarisation": {"across c": 2.92, "along c": 2.73}, "birefringence_at_long_wavelengths": 0.071, "birefringence_at_589_nm": 0.189, "abbe_number": null, "onset_of_direct_absorption_at_1_per_μm_eV": 1.72, "onset_above_band_gap_eV": 0.13, "onset_of_direct_absorption_at_10_per_μm_eV": 3.05, "direct_absorption_at_589_nm_per_μm": 3.9, "efficiency_of_an_ideal_solar_cell_0.5_μm_thick_by_direct_absorption_percent": 26.1}, "structure": {"cell": {"a": 5.699, "c": 10.501}, "sites": [["Ag", "2a", 0, 0, 0], ["Au", "2c", 0, 0.5, 0.25], ["Ga", "2b", 0, 0, 0.5], ["Ga", "2d", 0, 0.5, 0.75], ["S", "8g", 0.2142, 0.2479, 0.6261]], "relaxed_in": "r²SCAN", "starting_structure": "a calculated one from the Open Quantum Materials Database"}, "ground_state": {"method": "r²SCAN", "program": "dft", "energy_above_hull_meV_per_atom": 53, "magnetic_order": "none"}, "notes_on_the_results": {"notes": ["Every transition is moved up by 0.67 eV, which makes the least direct gap 1.59 eV, as in HSE06. That is also its band gap.", "The transition across r²SCAN's least direct gap, at Γ, is allowed: its Kane energy 2|p|²/m is 1.76 eV, as a mean over polarisations (0.00 across c and 5.3 along c).", "Some polarisation reaches 1 per μm at 1.61 eV, and at 1.89 eV all of them do, a spread of 0.28 eV. By axis, it is first reached at 1.89 eV across c and 1.61 eV along c.", "Up to 9 eV, the mean ε₂, smoothed, has peaks of 5.3 at 3.7 eV, 6.0 at 4.5 eV and 8.6 at 7.1 eV.", "Light of 589 nm lies above the direct gap, so the index there is the real part of a complex one, which we haven't tested and which can change fast with the wavelength. The mean index rises by 0.0114 from 656 to 486 nm, for an Abbe number of 163.2, which doesn't count, since the crystal absorbs at or near those wavelengths.", "Sunlight (AM1.5G) offers 25.7 mA/cm² above the band gap of 1.59 eV, of which a film 500 nm thick on a mirror, with no reflection at its front, absorbs 22.0. With only the radiative loss of a perfect absorber with that gap, a film's efficiency would be 26.1%.", "Spin–orbit coupling, which is left out, narrows the least direct gap by 0.06 eV, and may move the onsets by as much."]}, "run_times": {"this_property": ["HSE06 single point with band energies (8 atoms, 5×5×5 k-mesh, bands at 3 k-points): 46 s on 16 vCPUs (AMD EPYC).", "r²SCAN single point with independent-particle optics, 2 runs (8 atoms, 6×6×6 k-mesh): 18 s (1 k-point for the optics, 13 empty bands) and 2.4 min (33 empty bands) on 4 vCPUs (AMD EPYC).", "Together these used 23 vCPU-minutes."]}}